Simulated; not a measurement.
{"formula": "EuFe2B6", "space_group": "Immm", "property": "electric field gradients and quadrupole couplings", "method": {"name": "r²SCAN", "program": "dft", "known_error": "In our tests on 74 crystals, none a known magnet or with a U, 83 quadrupole couplings lay typically 10% from the measured ones, but small ones can be far off, and in four salts with nearly degenerate d orbitals Fe's Mössbauer splittings were mostly 1.6 to 3 times too large."}, "notes": ["The gradients are for atoms at rest. Vzz is the tensor's principal value of largest size. A coupling is the size of eQVzz/h, for the isotope's tabulated quadrupole moment Q (Stone, IAEA, INDC(NDS)-0833, 2021). A site's number counts its element's sites in the structure's order.", "Spin–orbit coupling is left out, which can move the gradients at and beside Eu. In our tests it moved some heavy elements' by next to nothing, and Bi's in Bi₂Se₃ by over half.", "We haven't compared a gradient at Eu with measurement, so the known error doesn't cover it.", "The gradients are those of the magnetic state, whose order, uneven filling of the orbitals or slight distortion can give a site a gradient or an asymmetry that the structure's symmetry forbids. Where it makes a site's atoms differ, the largest is given. An NQR line leaves out the hyperfine field of that order, which would split it.", "The remaining notes are on the crystal's structure and ground state.", "r²SCAN puts Eu's filled 4f levels too high, which narrows the gap of a compound of divalent Eu or closes it, and its volume can be 5% too small. It also binds trivalent Eu too weakly, by about 0.6 eV for each Eu atom beyond its usual error, in our test against measurement. r²SCAN puts the magnetic metals Cr, Fe and Co too low in energy beside many of their compounds, so one that has been made can seem unstable, most of all where that element is among its competing phases.", "A non-collinear magnetic order, of which none was calculated, may be lower.", "r²SCAN can give a metal moments that are too large, or that the real one lacks, and can choose the wrong order."], "caution": "Some of these results are doubtful; see the notes after them.", "values": {"sites": {"Eu": {"Vzz_1e21_V_per_m2": 6.96, "asymmetry": 0.27, "isotope": "151Eu", "quadrupole_coupling_size_MHz": 152, "highest_NQR_line_MHz": 44.9}, "Fe": {"Vzz_1e21_V_per_m2": -6.49, "asymmetry": 0.41}, "B1": {"Vzz_1e21_V_per_m2": 0.82, "asymmetry": 0.22, "Vzz_axis": "along a", "isotope": "11B", "quadrupole_coupling_size_MHz": 0.806, "highest_NQR_line_MHz": 0.406}, "B2": {"Vzz_1e21_V_per_m2": 0.81, "asymmetry": 0.61, "Vzz_axis": "at 77° to its shortest bond (to B)", "isotope": "11B", "quadrupole_coupling_size_MHz": 0.792, "highest_NQR_line_MHz": 0.42}}}, "structure": {"cell": {"a": 3.084, "b": 6.388, "c": 8.286}, "sites": [["Eu", "2a", 0, 0, 0], ["Fe", "4j", 0.5, 0, 0.3447], ["B", "4h", 0, 0.1398, 0.5], ["B", "8l", 0, 0.2357, 0.3042]], "relaxed_in": "r²SCAN", "starting_structure": "a calculated one, made by putting other elements into a structure from the Materials Project or the Crystallography Open Database and relaxing it with the learned potential PET-OMat"}, "ground_state": {"method": "r²SCAN", "program": "dft", "energy_above_hull_meV_per_atom": 56, "magnetic_order": "antiferromagnetic"}, "notes_on_the_results": {"notes": ["By Löwdin's projections, B1's p orbital along the axis of Vzz holds 0.85 electrons, and the two across it 0.88 each on average; B2's p orbital along the axis of Vzz holds 0.80 electrons, and the two across it 0.88 each on average. These counts move charge from anions to cations, so they compare only between sites with like neighbours, and to about 0.03 electron. In our tests an imbalance of under 0.2 electron followed the gradient poorly.", "At Eu and Fe, a coarser mesh of k-points may change the gradient by up to a quarter, or by 0.04 × 10²¹ V/m² where it is small."]}, "run_times": {"this_property": ["r²SCAN single point with electric field gradients, 2 runs (18 atoms, spin-polarised): 35 s (560 k-points) and 48 s (1,176 k-points) on 16 vCPUs (Intel Xeon).", "r²SCAN single point (18 atoms, 540 k-points, spin-polarised): 17 s on 16 vCPUs (AMD EPYC).", "Together these used 27 vCPU-minutes."]}}